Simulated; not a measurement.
{"formula": "BaLaCuTe3", "space_group": "P2_1/m", "property": "band gap", "method": {"name": "HSE06, without phonons or spin–orbit coupling, but for the values that name the coupling", "program": "dft", "known_error": "In our tests on 80 compounds of Cu or Ag, HSE06 missed the measured gap by 0.35 eV on average, and was usually too narrow."}, "notes": ["The change that spin–orbit coupling makes to the gap is from HSE06 made self-consistent with it.", "Coordinates of k are in the reciprocal axes of the conventional cell."], "values": {"band_gap_eV": 1.15, "gap_type": "indirect, but nearly direct", "valence_top_at": "zone-boundary point k = (0.5, 0, −0.5)", "conduction_bottom_at": "Γ", "least_direct_gap_eV": 1.16, "least_direct_gap_at": "Γ", "band_gap_with_spin_orbit_eV": 1.01, "gap_type_with_spin_orbit": "direct, or nearly so", "least_direct_gap_with_spin_orbit_eV": 1.01}, "structure": {"cell": {"a": 9.618, "b": 4.508, "c": 9.846, "beta": 102.8}, "sites": [["Ba", "2e", 0.1793, 0.25, 0.2421], ["La", "2e", 0.6716, 0.25, 0.1656], ["Cu", "2e", 0.0811, 0.25, 0.5901], ["Te", "2e", 0.1022, 0.25, 0.864], ["Te", "2e", 0.5647, 0.25, 0.8255], ["Te", "2e", 0.8009, 0.25, 0.4869]], "relaxed_in": "r²SCAN+rVV10", "starting_structure": "a calculated one from the Alexandria database"}, "ground_state": {"method": "r²SCAN+rVV10", "program": "dft", "energy_above_hull_meV_per_atom": 32, "band_gap_eV": 0.71, "band_gap_with_spin_orbit_eV": 0.63, "magnetic_order": "none"}, "notes_on_the_results": {"notes": ["The remaining notes are on the crystal's structure and ground state.", "The crystal lies 32 meV per atom above another structure of this formula, a measured one (COD 1522269) in space group Pnma."]}, "run_times": {"this_property": ["HSE06 single point with band energies (12 atoms, 48 k-points, bands at 3 k-points): 24 s on 32 vCPUs (AMD EPYC).", "HSE06 single point with band energies (12 atoms, 12 k-points, bands at 1 k-point): 13 s on 16 vCPUs (AMD EPYC).", "HSE06 single point (12 atoms, 48 k-points): 26 s on 32 vCPUs (AMD EPYC).", "HSE06+SOC single point with band energies (12 atoms, 12 k-points, bands at 1 k-point): 41 s on 32 vCPUs (AMD EPYC).", "Together these used 52 vCPU-minutes."]}}